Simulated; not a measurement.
{"formula": "Na2SrCd2", "space_group": "I4/mmm", "property": "pair of antisites", "of": {"defect": "two of Cd, Na and Sr on each other's sites", "charge": 0}, "method": {"name": "r²SCAN supercell, relaxed in a fixed cell", "program": "dft", "known_error": "It wasn't checked against measurement; in our tests larger cells changed it by up to 0.52 eV, and may change it by more where the two atoms aren't neighbours or leave their sites."}, "values": {"energy_to_exchange_two_nearby_atoms_eV": null}, "structure": {"cell": {"a": 4.634, "c": 14.832}, "sites": [["Na", "4d", 0, 0.5, 0.25], ["Sr", "2a", 0, 0, 0], ["Cd", "4e", 0, 0, 0.4037]], "relaxed_in": "r²SCAN", "starting_structure": "a calculated one from the Alexandria database"}, "ground_state": {"method": "r²SCAN", "program": "dft", "energy_above_hull_meV_per_atom": 93, "magnetic_order": "none"}, "notes_on_the_results": {"notes": ["Its energy isn't settled. A pair that lies 0.90 eV above the cheapest fails a check. Of the 21 atoms over 5.4 Å away, it moves 8 by more than the 0.5 Å that is allowed. The largest such move is Na's 1.52 Å, so the supercell may be too small for it, or the crystal unstable. In a supercell of 50 atoms that repeats every 10.4 Å, the calculation gave 0.15 eV for the exchange of Cd–Na (3.25 Å). A lone swap's energy in this crystal may be very different, so nothing here counts as a value. A learned potential (PET-OMat) gave DFT its first guess. Cd–Sr (3.57 Å) doesn't count, since on relaxing one of the two atoms goes back to its own site."]}, "run_times": {"this_property": ["The learned potential PET-OMat, relaxations of a supercell with an antisite pair, 2 runs (50 atoms): 39 s (3 defect positions) and 95 s (1 defect position) on 16 vCPUs.", "r²SCAN relaxation in a fixed cell, 7 runs (50 atoms, 12 k-points): from 67 s (5 steps) to 6.4 min (16 steps) on 16 vCPUs, summing to 20 min.", "r²SCAN single point, 2 runs (5 atoms): 27 s (120 k-points) and 82 s (960 k-points) on 4 vCPUs (Intel Xeon).", "r²SCAN single point, 2 runs (50 atoms, 96 k-points): 5.8 to 7.6 min each on 16 vCPUs (Intel Xeon).", "Together these used 9.7 vCPU-hours.", "Its runs, timed or not, include those on the perfect crystal."]}}